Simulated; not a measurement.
{"formula": "Ag2ZrTeO6", "space_group": "R-3", "property": "lattice thermal conductivity", "of": {"temperature_K": 600}, "method": {"name": "the phonons' Boltzmann equation with three-phonon, four-phonon and isotope scattering, and wave-like tunnelling between branches, on forces from r²SCAN", "program": "The DFT code, phono3py 4.13 and FourPhonon 1.3, with our own scripts for the force constants", "known_error": "In our test of r²SCAN near 300 K on 7 crystals with such strongly damped phonons, it was typically a factor of 1.4 from the measured value, and mostly too low."}, "notes": ["The crystal is taken as perfectly ordered, and any mixing of its elements on one kind of site, as in a solid solution, would usually lower the conductivity, and greatly if their masses differ widely.", "The conductivity is a mean over directions, for the perfect lattice as it is at 0 K, whether or not that survives to this temperature.", "The force constants were fitted to the forces in 142 randomly displaced supercells, with Born charges found by perturbation theory with r²SCAN.", "The strongest bonds set the cubic forces' share, which says little of a loosely held atom.", "The carriers' medians are weighted by the heat that each mode carries, and that of the free path needn't be the product of the other two. These medians follow whichever modes still carry the heat, so more scattering can raise them.", "Branches are counted from the lowest at each wavevector.", "The phonons' mesh has 729 wavevectors, and a listed mode's share of the heat is that of all its equivalent wavevectors together. The modes nearest Γ also stand for the longer waves that the mesh misses, so their shares, and those of the lowest frequencies, depend on the mesh. The four-phonon rates are sampled at random, so the lifetime and share of a mode that is scattered mostly that way can be far off.", "Tunnelling between branches is in the conductivity, and is left out of the shares of the heat and of the medians.", "Wavevectors q are in the reciprocal axes of the conventional cell.", "The values leave out spin–orbit coupling.", "The remaining notes are on the crystal's structure and ground state.", "r²SCAN puts Cu's and Ag's filled d levels too high, so such a compound's gap is typically 0.8 to 1.5 eV too narrow, and can close."], "caution": "Some of these results are doubtful; see the notes after them.", "structure": {"cell": {"a": 5.553, "c": 13.817}, "sites": [["Ag", "6c", 0, 0, 0.2497], ["Zr", "3a", 0, 0, 0], ["Te", "3b", 0, 0, 0.5], ["O", "18f", 0.0159, 0.438, 0.2467]], "relaxed_in": "r²SCAN", "starting_structure": "a calculated one, made by putting other elements into a structure from the Materials Project or the Crystallography Open Database and relaxing it with the learned potential PET-OMat"}, "values": {"conductivity_W_per_m_K": 2.2, "conductivity_by_axis_W_per_m_K": {"a": 2.2, "b": 2.2, "c": 2.2}, "isotopically_pure_conductivity_W_per_m_K": 2.2, "conductivity_in_100_nm_grains_W_per_m_K": 2.0, "frequency_below_which_heat_is_carried_in_100_nm_grains_cm-1": {"50%": 120, "90%": 270}, "percent_of_heat_by_the_lowest_three_branches_in_100_nm_grains": 40, "lattice_thermal_diffusivity_mm2_per_s": 0.69, "isochoric_heat_capacity_MJ_per_m3_K": 3.16, "heat_carriers": {"median_free_path_nm": 3.1, "median_speed_km_per_s": 2.7, "median_lifetime_ps": 1.3, "percent_of_heat_capacity_that_carries_half_the_heat": 2.6}, "frequency_below_which_heat_is_carried_cm-1": {"50%": 106, "90%": 255}, "percent_of_heat_by_frequency_cm-1": {"0 to 50": 34, "50 to 100": 16, "100 to 150": 23, "150 to 200": 14, "200 to 250": 4, "250 to 300": 3, "300 to 350": 1, "350 to 400": 2, "over 400": 5}, "percent_of_heat_by_branch": {"1": 14, "2": 17, "3": 15, "4": 2, "5": 1, "6": 1, "7 to 30": 50}, "modes_that_carry_the_most_heat": [{"branch": 3, "at": "q = (1/9, 0, 0)", "equivalent_wavevectors": 6, "frequency_cm-1": 48, "speed_km_per_s": 5.7, "lifetime_ps": 6.6, "percent_of_heat": 6.5}, {"branch": 2, "at": "q = (0, 1/9, 1/3)", "equivalent_wavevectors": 6, "frequency_cm-1": 33, "speed_km_per_s": 2.7, "lifetime_ps": 18, "percent_of_heat": 3.5}, {"branch": 2, "at": "q = (1/9, 0, 0)", "equivalent_wavevectors": 6, "frequency_cm-1": 26, "speed_km_per_s": 3.3, "lifetime_ps": 11, "percent_of_heat": 3.4}, {"branch": 3, "at": "q = (0, 0, 1/3)", "equivalent_wavevectors": 2, "frequency_cm-1": 45, "speed_km_per_s": 4.9, "lifetime_ps": 11, "percent_of_heat": 3.2}, {"branch": 1, "at": "q = (0, 1/9, 1/3)", "equivalent_wavevectors": 6, "frequency_cm-1": 32, "speed_km_per_s": 2.8, "lifetime_ps": 12, "percent_of_heat": 2.7}, {"branch": 1, "at": "q = (1/9, 0, 1/3)", "equivalent_wavevectors": 6, "frequency_cm-1": 33, "speed_km_per_s": 2.8, "lifetime_ps": 11, "percent_of_heat": 2.4}, {"branch": 3, "at": "q = (1/9, 0, 1/3)", "equivalent_wavevectors": 6, "frequency_cm-1": 60, "speed_km_per_s": 4.3, "lifetime_ps": 3.2, "percent_of_heat": 1.6}, {"branch": 1, "at": "q = (1/9, 0, 0)", "equivalent_wavevectors": 6, "frequency_cm-1": 23, "speed_km_per_s": 2.9, "lifetime_ps": 6.3, "percent_of_heat": 1.6}], "heat_capacity_weighted_anharmonic_linewidth_percent_of_frequency": 6.6, "cubic_forces_at_classical_thermal_displacements_percent_of_harmonic": 21, "four_phonon_percent_of_heat_carrying_phonons_scattering": 26, "tunnelling_percent_of_conductivity": 27}, "ground_state": {"method": "r²SCAN", "program": "dft", "energy_above_hull_meV_per_atom": 2, "magnetic_order": "none"}, "notes_on_the_results": {"notes": ["The conductivity would be 30% higher without four-phonon scattering, and unchanged in the relaxation-time approximation.", "Our own correction for the longest sound waves, which phono3py's mesh samples poorly, gives 8% of the conductivity.", "The grains' walls are taken to scatter every phonon. The conductivity in grains includes 0.58 W/(m K) of tunnelling, which was calculated again with the walls' scattering added to the modes' widths.", "Tunnelling isn't calculated again for the mean values without four-phonon scattering and with one isotope of each element, but is held at 0.58 W/(m K).", "By the fitted force constants, the lowest optical mode at Γ is 73 cm⁻¹, moving the atoms mostly along c, with 100% of its kinetic energy on Ag; and the lowest mode of the waves that double the cell, at q = (0, 1/2, 1), is 64 cm⁻¹, moving the atoms mostly along c, with 96% of its kinetic energy on Ag. A mode can be low because its atoms are heavy, so these shares needn't show which atom is held most loosely.", "At 600 K its phonons are strongly damped. Heat then also shifts their frequencies, which is left out, and can change the value by a third or more.", "A separate calculation of its harmonic spectrum, by frozen waves, found no imaginary mode at its own wavevectors."]}, "run_times": {"this_property": ["Drawing of randomly displaced supercells: 1 s on 4 vCPUs (AMD EPYC).", "r²SCAN single point, 116 runs: from 12 s (30 atoms, 12 k-points) to 33 s (40 atoms, 12 k-points) on 4 vCPUs (AMD EPYC), summing to 40 min.", "r²SCAN single point, 30 runs (50 atoms): from 8 s to 11 s (both of those: 9 k-points) on 16 vCPUs (AMD EPYC), summing to 4.5 min.", "r²SCAN DFPT permittivity and Born charges with their ground state (10 atoms, 5×5×5 k-mesh, further k-points of its own for the field's response): 17 s on 16 vCPUs (AMD EPYC).", "phono3py and FourPhonon, phonon Boltzmann transport with three-phonon scattering and randomly sampled four-phonon processes, after a fit of force constants to given forces (10 atoms, 729 three-phonon q-points): 2.9 min on 16 vCPUs (AMD EPYC).", "Together these used 4.8 vCPU-hours."]}}